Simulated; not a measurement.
{"formula": "Cm2TeS2", "space_group": "P-3m1", "property": "electric field gradients and quadrupole couplings", "method": {"name": "r²SCAN+rVV10", "program": "dft", "known_error": "In our tests on 74 crystals, none a known magnet or with a U, 83 quadrupole couplings lay typically 10% from the measured ones, but small ones can be far off, and in four salts with nearly degenerate d orbitals Fe's Mössbauer splittings were mostly 1.6 to 3 times too large."}, "notes": ["The gradients are for atoms at rest. Vzz is the tensor's principal value of largest size. A coupling is the size of eQVzz/h, for the isotope's tabulated quadrupole moment Q (Stone, IAEA, INDC(NDS)-0833, 2021).", "Spin–orbit coupling is left out, which can move the gradients at and beside Cm and Te. In our tests it moved some heavy elements' by next to nothing, and Bi's in Bi₂Se₃ by over half.", "The gradients are those of the magnetic state, whose order, uneven filling of the orbitals or slight distortion can give a site a gradient or an asymmetry that the structure's symmetry forbids. Where it makes a site's atoms differ, the largest is given. An NQR line leaves out the hyperfine field of that order, which would split it.", "The remaining notes are on the crystal's structure and ground state.", "Rough estimates, from structures that learned potentials relaxed, put some other structures of this formula higher, and DFT didn't calculate them.", "Nearly all the compounds of Cm from which the hull is built are copies of like elements' compounds, so a missing competing phase is likelier than usual.", "The gap in r²SCAN+rVV10 is typically 20 to 30% too narrow, by our tests.", "With spin–orbit coupling a gap in r²SCAN+rVV10 is usually too narrow, so it needn't be nearer the real one than the gap without.", "r²SCAN+rVV10 can choose the wrong magnetic order, or give one to a crystal that really has none."], "structure": {"cell": {"a": 4.557, "c": 7.66}, "sites": [["Cm", "2d", "1/3", "2/3", 0.2664], ["Te", "1a", 0, 0, 0], ["S", "2d", "1/3", "2/3", 0.6346]], "relaxed_in": "r²SCAN+rVV10", "starting_structure": "a guess, made by putting other elements into another crystal's structure, with its cell estimated from like compounds, by learned potentials and a fit to DFT's volumes"}, "values": {"sites": {"Cm": {"Vzz_1e21_V_per_m2": null}, "Te": {"Vzz_1e21_V_per_m2": -1.51, "asymmetry": 0.01}, "S": {"Vzz_1e21_V_per_m2": -0.74, "asymmetry": 0.04, "Vzz_axis": "along c (towards a neighbouring Cm)", "isotope": "33S", "quadrupole_coupling_size_MHz": 1.24, "highest_NQR_line_MHz": 0.622}}}, "ground_state": {"method": "r²SCAN+rVV10", "program": "dft", "energy_above_hull_meV_per_atom": 0, "magnetic_order": "antiferromagnetic"}, "notes_on_the_results": {"notes": ["In 10²¹ V/m², Vzz comes out as +9.94 (asymmetry 0.00) at Cm. That isn't given as a value, since the f shell may be partly filled, and this calculation can't be relied on for which of its orbitals are filled.", "By Löwdin's projections, S's p orbital along the axis of Vzz holds 1.57 electrons, and the two across it 1.55 each on average. These counts move charge from anions to cations, so they compare only between sites with like neighbours, and to about 0.03 electron. In our tests an imbalance of under 0.2 electron followed the gradient poorly."]}, "run_times": {"this_property": ["r²SCAN+rVV10 single point with electric field gradients (10 atoms, 160 k-points, spin-polarised): 29 s on 16 vCPUs (Intel Xeon).", "r²SCAN+rVV10 single point (10 atoms, 160 k-points, spin-polarised): 34 s on 16 vCPUs (Intel Xeon).", "Together these used 17 vCPU-minutes."]}}